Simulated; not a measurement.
{"formula": "C3H6N10O2", "space_group": "Pc", "property": "band gap", "method": {"name": "HSE06, without phonons or spin–orbit coupling, but for the values that name the coupling", "program": "dft", "known_error": ""}, "notes": ["Coordinates of k are in the reciprocal axes of the conventional cell."], "values": {"band_gap_eV": 3.34, "gap_type": "direct", "valence_top_at": "zone-boundary point k = (0.5, 0.5, 0)", "conduction_bottom_at": "zone-boundary point k = (0.5, 0.5, 0)", "least_direct_gap_eV": 3.34, "band_gap_with_spin_orbit_eV": 3.34}, "structure": {"cell": {"a": 3.443, "b": 9.457, "c": 12.733, "beta": 93.41}, "sites": [["C", "2a", 0, 0.172, 0], ["C", "2a", 0.0916, 0.2233, 0.9013], ["C", "2a", 0.6077, 0.2968, 0.3323], ["H", "2a", 0.4041, 0.0943, 0.3369], ["H", "2a", 0.4285, 0.2515, 0.4776], ["H", "2a", 0.6185, 0.1417, 0.2225], ["H", "2a", 0.6234, 0.4207, 0.4643], ["H", "2a", 0.8206, 0.365, 0.1973], ["H", "2a", 0.8726, 0.484, 0.3049], ["O", "2a", 0.1747, 0.0562, 0.4838], ["O", "2a", 0.9008, 0.0078, 0.126], ["N", "2a", 0.0257, 0.0347, 0.0392], ["N", "2a", 0.2376, 0.149, 0.8187], ["N", "2a", 0.3218, 0.2223, 0.7425], ["N", "2a", 0.4157, 0.275, 0.6689], ["N", "2a", 0.5097, 0.1708, 0.2913], ["N", "2a", 0.5422, 0.326, 0.4318], ["N", "2a", 0.7593, 0.3939, 0.2715], ["N", "2a", 0.8744, 0.3926, 0.995], ["N", "2a", 0.8664, 0.2816, 0.0558], ["N", "2a", 1.0077, 0.3606, 0.8998]], "relaxed_in": "r²SCAN+rVV10", "starting_structure": "a measured one from the Crystallography Open Database"}, "ground_state": {"method": "r²SCAN+rVV10", "program": "dft", "energy_above_hull_meV_per_atom": 379, "band_gap_eV": 2.53, "magnetic_order": "none"}, "notes_on_the_results": {"notes": ["Spin–orbit coupling doesn't change the gap in r²SCAN on this structure, and so is taken not to change HSE06's.", "The remaining notes are on the crystal's structure and ground state.", "Its volume ends 5% smaller than in the measured structure from which it began. The calculation leaves out thermal and zero-point expansion."]}, "run_times": {"this_property": ["HSE06 single point with band energies (42 atoms, 24 k-points, bands at 5 k-points): 47 s on 16 vCPUs (AMD EPYC).", "r²SCAN single point (42 atoms, 24 k-points): 17 s on 4 vCPUs (AMD EPYC).", "r²SCAN single point (42 atoms, 96 k-points): 21 s on 16 vCPUs (AMD EPYC).", "r²SCAN single point with band energies, 2 runs (42 atoms, 24 k-points): 9 s (bands at 17 k-points) and 21 s (bands at 82 k-points) on 16 vCPUs (AMD EPYC).", "r²SCAN+SOC single point with band energies (42 atoms, 24 k-points, with a search for the band edges over many further k-points): 58 s on 16 vCPUs (AMD EPYC).", "Together these used 43 vCPU-minutes.", "Of these, the runs added for a study of the band edges with spin–orbit coupling (methods run: r²SCAN, r²SCAN+SOC) used 30 vCPU-minutes.", "A calculation may also rest on runs that weren't added for it."]}}